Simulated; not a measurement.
{"series": "Capture at the levels of Os_Cd in zinc-blende CdTe", "what_changes": "the charge", "about": "These values are gathered from the members' own records, and the series may have further members that aren't given here. A pair of members is compared in the methods that have both. The methods disagree on it if two put it in opposite orders, each by more than any stated margin, and it's otherwise too close to tell if one is within that margin. Signs are counted likewise. A percentage is null where the mean size is within the margin. Agreement between methods doesn't show that they're right.", "quantities": [{"quantity": "the level above the valence band, in eV", "methods_and_checks": ["DFT, in supercells of 120 to 224 sites, with the screened hybrid HSE06, r²SCAN with 1/ε∞ of exact exchange (DD-r²SCAN), the middle-range hybrid HISS and plain r²SCAN. Each has its own band edges and its own curves, along the line between the two charges' minima. A small v is a vacancy. HSE06's levels passed their lab check, missing 55 measured ones, mostly in Si, Ge and GaN, by 0.13 eV on average (10% of the gap), while HISS's and r²SCAN's failed it. HSE06's differences within a host missed by 0.14 eV, nearly their own mean size, its only three in oxides were about 0.4 eV too shallow, and no gate oxide or silicon nitride was checked."], "members": [{"member": "(+2/+1)", "HSE06": 0.45, "DD-r²SCAN": 0.54, "HISS": 0.43, "r²SCAN": 0.33}, {"member": "(+1/0)", "note": "Its own record has further notes.", "HSE06": 0.89, "DD-r²SCAN": 0.99, "HISS": 0.89, "r²SCAN": 0.75}, {"member": "(0/-1)", "note": "Its own record has further notes.", "HSE06": 1.35, "DD-r²SCAN": 1.42, "HISS": 1.45, "r²SCAN": 1.13}], "agreement": {"margin": 0.03, "all methods": {"on_each_member's_sign": {"agree": 3, "disagree": 0}, "on_each_pair's_order": {"agree": 3, "disagree": 0}}, "DD-r²SCAN against HSE06": {"on_each_member's_sign": {"agree": 3, "disagree": 0}, "on_each_pair's_order": {"agree": 3, "disagree": 0}, "mean_difference": 0.0867, "mean_absolute_difference_as_percent_of_the_mean_size": 9.7, "mean_absolute_difference_in_changes_between_members_as_percent_of_their_mean_size": 3.3}, "HISS against HSE06": {"on_each_member's_sign": {"agree": 3, "disagree": 0}, "on_each_pair's_order": {"agree": 3, "disagree": 0}, "mean_difference": 0.0267, "mean_absolute_difference_as_percent_of_the_mean_size": 4.5, "mean_absolute_difference_in_changes_between_members_as_percent_of_their_mean_size": 13.3}, "r²SCAN against HSE06": {"on_each_member's_sign": {"agree": 3, "disagree": 0}, "on_each_pair's_order": {"agree": 3, "disagree": 0}, "mean_difference": -0.16, "mean_absolute_difference_as_percent_of_the_mean_size": 17.8, "mean_absolute_difference_in_changes_between_members_as_percent_of_their_mean_size": 11.1}}}, {"quantity": "the mean of the two charges' relaxation energies, in eV", "methods_and_checks": ["DFT, in supercells of 120 to 224 sites, with the screened hybrid HSE06, r²SCAN with 1/ε∞ of exact exchange (DD-r²SCAN), the middle-range hybrid HISS and plain r²SCAN. Each has its own band edges and its own curves, along the line between the two charges' minima. A small v is a vacancy. These missed their lab check: 20 in HSE06, mostly in GaN, were too large by 0.17 eV on average (53% of their mean), as an offset and not a factor, though changes within a host were good to 28%."], "members": [{"member": "(+2/+1)", "HSE06": 0.28, "DD-r²SCAN": 0.28, "HISS": 0.32, "r²SCAN": 0.22}, {"member": "(+1/0)", "note": "Its own record has further notes.", "HSE06": 0.26, "DD-r²SCAN": 0.26, "HISS": 0.29, "r²SCAN": 0.22}, {"member": "(0/-1)", "note": "Its own record has further notes.", "HSE06": 0.21, "DD-r²SCAN": 0.21, "HISS": 0.23, "r²SCAN": 0.18}], "agreement": {"margin": 0.03, "all methods": {"on_each_member's_sign": {"agree": 3, "disagree": 0}, "on_each_pair's_order": {"disagree": 0}}, "DD-r²SCAN against HSE06": {"on_each_member's_sign": {"agree": 3, "disagree": 0}, "on_each_pair's_order": {"disagree": 0}, "mean_difference": 0.0, "mean_absolute_difference_as_percent_of_the_mean_size": 0.0, "mean_absolute_difference_in_changes_between_members_as_percent_of_their_mean_size": 0.0}, "HISS against HSE06": {"on_each_member's_sign": {"agree": 3, "disagree": 0}, "on_each_pair's_order": {"disagree": 0}, "mean_difference": 0.03, "mean_absolute_difference_as_percent_of_the_mean_size": 12.0, "mean_absolute_difference_in_changes_between_members_as_percent_of_their_mean_size": 28.6}, "r²SCAN against HSE06": {"on_each_member's_sign": {"agree": 3, "disagree": 0}, "on_each_pair's_order": {"disagree": 0}, "mean_difference": -0.0433, "mean_absolute_difference_as_percent_of_the_mean_size": 17.3, "mean_absolute_difference_in_changes_between_members_as_percent_of_their_mean_size": 42.9}}}, {"quantity": "the classical barrier to capturing an electron, in eV, where the level is in the gap and the curves give one under 2.5", "methods_and_checks": ["DFT, in supercells of 120 to 224 sites, with the screened hybrid HSE06, r²SCAN with 1/ε∞ of exact exchange (DD-r²SCAN), the middle-range hybrid HISS and plain r²SCAN. Each has its own band edges and its own curves, along the line between the two charges' minima. A small v is a vacancy. These missed their lab check: half of 16 in HSE06 were 0.12 to 2.3 eV where the measured activation energy is under 0.09, so a high one doesn't show that the real capture is slow."], "members": [{"member": "(+2/+1)", "note": "HSE06's, DD-r²SCAN's, HISS's and r²SCAN's rest on an extended curve."}, {"member": "(+1/0)", "note": "Its own record has further notes. HSE06's, DD-r²SCAN's, HISS's and r²SCAN's rest on an extended curve.", "r²SCAN": 0.08}, {"member": "(0/-1)", "note": "Its own record has further notes.", "HSE06": 0.0, "DD-r²SCAN": 0.03, "HISS": 0.03, "r²SCAN": 0.03}]}, {"quantity": "the classical barrier to capturing a hole, in eV, where the level is in the gap and the curves give one under 2.5", "methods_and_checks": ["DFT, in supercells of 120 to 224 sites, with the screened hybrid HSE06, r²SCAN with 1/ε∞ of exact exchange (DD-r²SCAN), the middle-range hybrid HISS and plain r²SCAN. Each has its own band edges and its own curves, along the line between the two charges' minima. A small v is a vacancy. These missed their lab check: half of 16 in HSE06 were 0.12 to 2.3 eV where the measured activation energy is under 0.09, so a high one doesn't show that the real capture is slow."], "members": [{"member": "(+2/+1)", "HSE06": 0.03, "DD-r²SCAN": 0.07, "HISS": 0.01, "r²SCAN": 0.02}, {"member": "(+1/0)", "note": "Its own record has further notes. HSE06's, DD-r²SCAN's, HISS's and r²SCAN's rest on an extended curve."}, {"member": "(0/-1)", "note": "Its own record has further notes. HSE06's, DD-r²SCAN's, HISS's and r²SCAN's rest on an extended curve."}]}]}